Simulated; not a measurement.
{"formula": "Pt2CuAu", "space_group": "C2/m", "property": "band gap", "method": {"name": "HSE06, without phonons or spin–orbit coupling", "program": "dft", "known_error": "In our tests HSE06 closed several narrow gaps, of up to 0.3 eV, and an optical one of 0.75 eV. A zero can also be false where the real crystal has a lower symmetry."}, "structure": {"cell": {"a": 9.319, "b": 2.774, "c": 4.737, "beta": 102.1}, "sites": [["Pt", "4i", 0.2577, 0, 0.759], ["Cu", "2a", 0, 0, 0], ["Au", "2d", 0, 0.5, 0.5]], "relaxed_in": "r²SCAN", "starting_structure": "a calculated one from the Alexandria database"}, "values": {"band_gap_eV": 0.0, "band_gap_with_spin_orbit_eV": null}, "ground_state": {"method": "r²SCAN", "program": "dft", "energy_above_hull_meV_per_atom": 30, "band_gap_eV": 0.0, "band_gap_with_spin_orbit_eV": 0.0, "magnetic_order": "none"}, "notes_on_the_results": {"notes": ["HSE06 with spin–orbit coupling wasn't run, since so plain a metal would have no gap with it either."]}, "run_times": {"this_property": ["HSE06 single point with band energies (4 atoms, 270 k-points, bands at 10 k-points): 16 s on 16 vCPUs (AMD EPYC)."]}}